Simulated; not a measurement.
{"formula": "Sr2Cu3GaAl4", "space_group": "P-4m2", "property": "orbital make-up of the electronic states", "method": {"name": "r²SCAN, with Löwdin's projections of the states", "program": "our DFT code", "known_error": "In our tests on 61 crystals, our DFT code and VASP agreed within 0.05 eV on a centre and 1 point on a share nine times in ten, but another choice of orbitals often changes a share by 10 to 60% of itself, and typically moves a centre by 0.1 eV, or by 0.3 for an early metal's d and 0.7 for a metal's p."}, "notes": ["Our DFT code projects the states on free atoms' orbitals, made orthogonal by Löwdin's method, and our own script averages over energy, so counts and shares are approximate.", "A shell's centre is the mean energy of the middle 80% of its filled states, over all its element's atoms, and its marks are the means around their 10% and 90% points. Its count includes its share of the bonds, so a formally empty shell has one too.", "Energies are from the Fermi level, and states are counted down to −12 eV, or −17 for Ga 4s, Ga 4p and Al 3p. A shell may have gaps between its marks, so its centre is a mean and needn't be a level. Weight in a distant band can pull a mark far out, and the centre too.", "Densities of states are of both spins, and are converged to about 5%, except beside narrow peaks and in dips. Those at the Fermi level are averaged over about 0.1 eV, so beside a steep edge they take in its tail.", "The rest of the states lies in shells that aren't named, such as most elements' outer s, or in no orbital, as between the atoms. Most metals' empty p shells aren't projected on, so their neighbours' counts and shares take in part of that weight.", "The empty d shell of Sr is projected on for the shares, and not for the counts.", "The d shell of Sr is wide enough to take in part of the neighbours' states, so its weight at the Fermi level can be too high."], "structure": {"cell": {"a": 4.291, "c": 10.601}, "sites": [["Sr", "2g", 0, 0.5, 0.2509], ["Cu", "1a", 0, 0, 0], ["Cu", "2g", 0, 0.5, 0.6256], ["Ga", "1b", 0.5, 0.5, 0], ["Al", "1c", 0.5, 0.5, 0.5], ["Al", "1d", 0, 0, 0.5], ["Al", "2g", 0, 0.5, 0.8651]], "relaxed_in": "r²SCAN", "starting_structure": "a calculated one from the Alexandria database"}, "values": {"filled_shells": {"Cu 3d": {"electrons_per_atom": 9.7, "centre_eV": -3.29, "lower_mark_eV": -3.9, "upper_mark_eV": -2.6}, "Ga 4s": {"electrons_per_atom": 1.1, "centre_eV": -6.77, "lower_mark_eV": -8.9, "upper_mark_eV": -2.3}, "Ga 4p": {"electrons_per_atom": 2.6, "centre_eV": -3.04, "lower_mark_eV": -6.2, "upper_mark_eV": -0.7}, "Al 3p": {"electrons_per_atom": 2.5, "centre_eV": -2.46, "lower_mark_eV": -6.2, "upper_mark_eV": -0.4}}, "states_at_the_fermi_level_per_eV_per_atom": 0.42, "mean_states_per_eV_per_atom_in_ranges_from_the_fermi_level": {"−1.5 to 0 eV": 0.47, "−0.3 to 0 eV": 0.46, "0 to 0.3 eV": 0.41, "0 to 1.5 eV": 0.32}, "shares_at_the_fermi_level_percent": {"Al 3p": 46, "Sr 4d": 26, "Cu 3d": 7, "Ga 4p": 6, "Ga 4s": 1, "the rest": 14}, "states_at_the_fermi_level_per_eV_per_atom_of_its_element": {"Sr 4d": 0.54, "Cu 3d": 0.099, "Ga 4s": 0.042, "Ga 4p": 0.26, "Al 3p": 0.49}}, "ground_state": {"method": "r²SCAN", "program": "our DFT code", "energy_above_hull_meV_per_atom": 98, "magnetic_order": "none"}, "notes_on_the_results": {"notes": ["Within 1.5 eV of the Fermi level the density of states, per eV and atom and averaged over about 0.1 eV, is highest (0.59) at −0.60 eV. Within 1.5 eV of the Fermi level it is lowest (0.23) at +1.35 eV."]}, "run_times": {"this_property": ["Our DFT code, r²SCAN single point with density of states, 2 runs (10 atoms, 256 k-points, 1,575-point k-mesh for the density of states): 17 to 27 s each on 16 vCPUs (AMD EPYC).", "Of these, the runs added for the analysis of the shells (methods run: r²SCAN) used 7.2 vCPU-minutes.", "Of these, the runs added for the analysis of the Fermi level (methods run: r²SCAN) used 4.5 vCPU-minutes.", "A calculation may also rest on runs that weren't added for it."]}}